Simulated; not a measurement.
{"formula": "Na2LiTlF6", "space_group": "P2_1/c", "property": "electric field gradients and quadrupole couplings", "method": {"name": "r²SCAN", "program": "dft", "known_error": "In our tests on 74 crystals, 83 quadrupole couplings of various elements lay typically 10% from the measured ones, and within 25% four times in five, though small ones can be far off."}, "notes": ["The gradients are for atoms at rest. Vzz is the tensor's principal value of largest size. A coupling is the size of eQVzz/h, for the isotope's tabulated quadrupole moment Q (Stone, IAEA, INDC(NDS)-0833, 2021). A site's number counts its element's sites in the structure's order.", "Spin–orbit coupling is left out, which can move the gradients at and beside Tl. In our tests it moved some heavy elements' by next to nothing, and Bi's in Bi₂Se₃ by over half.", "We haven't compared a gradient at Tl with measurement, so the known error doesn't cover it.", "The remaining notes are on the crystal's structure and ground state.", "The gap of a halide in r²SCAN is typically 25 to 35% too narrow, by our tests."], "caution": "Some of these results are doubtful; see the notes after them.", "structure": {"cell": {"a": 5.465, "b": 5.669, "c": 9.528, "beta": 122.05}, "sites": [["Na", "4e", 0.2109, 0.0651, 0.7411], ["Li", "2a", 0, 0, 0], ["Tl", "2d", 0.5, 0, 0.5], ["F", "4e", 0.1198, 0.2073, 0.4358], ["F", "4e", 0.2198, 0.694, 0.4268], ["F", "4e", 0.3796, 0.058, 0.246]], "relaxed_in": "r²SCAN", "starting_structure": "a calculated one from the Alexandria database"}, "values": {"sites": {"Na": {"Vzz_1e21_V_per_m2": -0.77, "asymmetry": 0.93, "Vzz_axis": "towards a neighbouring F", "isotope": "23Na", "quadrupole_coupling_size_MHz": 1.94, "highest_NQR_line_MHz": 1.1}, "Li": {"Vzz_1e21_V_per_m2": 0.082, "asymmetry": 0.13, "isotope": "7Li", "quadrupole_coupling_size_MHz": 0.079, "highest_NQR_line_MHz": 0.04}, "Tl": {"Vzz_1e21_V_per_m2": 6.08, "asymmetry": 0.51}, "F1": {"Vzz_1e21_V_per_m2": 9.11, "asymmetry": 0.06}, "F2": {"Vzz_1e21_V_per_m2": 9.45, "asymmetry": 0.05}, "F3": {"Vzz_1e21_V_per_m2": 9.51, "asymmetry": 0.13}}}, "ground_state": {"method": "r²SCAN", "program": "dft", "energy_above_hull_meV_per_atom": 28, "magnetic_order": "none"}, "notes_on_the_results": {"notes": ["Where the asymmetry is near 1, Vzz's sign and axis say little."]}, "run_times": {"this_property": ["r²SCAN single point with electric field gradients (20 atoms, 168 k-points): 17 s on 16 vCPUs (Intel Xeon)."]}}